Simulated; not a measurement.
{"formula": "Fe11Si5", "space_group": "Pm-3m", "property": "a calculation that gave no result", "of": {"calculation": "a search for hops corrected by DFT", "settings": {"ion": "Fe", "by": "interstitial", "directions": 1}}, "method": {"name": "a search for hops corrected by DFT, for the crystal as relaxed in r²SCAN", "program": "UPET 0.3.1, and the DFT code"}, "notes": ["The remaining notes are on the crystal's structure and ground state.", "r²SCAN puts the magnetic metals Cr, Fe and Co too low in energy beside many of their compounds, so one that has been made can seem unstable, most of all where that element is among its competing phases.", "r²SCAN can give a metal moments that are too large, or that the real one lacks, and can choose the wrong order."], "caution": "The crystal's structure or ground state is in some doubt; see the notes after the results.", "structure": {"cell": {"a": 5.536}, "sites": [["Fe", "3c", 0, 0.5, 0.5], ["Fe", "8g", 0.2471, 0.2471, 0.2471], ["Si", "1a", 0, 0, 0], ["Si", "1b", 0.5, 0.5, 0.5], ["Si", "3d", 0.5, 0, 0]], "relaxed_in": "r²SCAN", "starting_structure": "a calculated one from the Materials Project"}, "ground_state": {"method": "r²SCAN", "program": "dft", "energy_above_hull_meV_per_atom": 64, "magnetic_order": "ferromagnetic", "kind_of_order_is_decided_in_this_method": false}, "notes_on_the_results": {"notes": ["No barrier is given for interstitial Fe, since DFT didn't settle the saddle in 10 steps from the learned potential's structure. The search ran in the learned potential PET-OMat, in a supercell of 64 atoms that repeats every 9.6 Å, with the crystal's lattice held. The interstitial is neutral, since the crystal is a metal. As the potential relaxes it in this supercell, without DFT, the interstitial can rest in several forms. Form A is a pair of Fe atoms 1.99 Å apart that share one Fe1 site. Form B, which is 0.23 eV higher, is a pair of Fe atoms 1.92 Å apart that share one Fe2 site. Form C, which is 0.24 eV higher, is at (0.00, 0.18, 0.18), with 2 Fe at 1.96 Å and 3 Si at 1.98 to 2.19 Å. Form D, which is 0.45 eV higher, is a pair of Fe atoms 1.98 Å apart that share one Fe1 site. In r²SCAN, form B is the lowest, and form C is 0.10 eV higher and form A is 0.30 eV higher. Energies are counted from the interstitial's lowest form, and the potential's values, in the same supercell, are in brackets. Those values, all of the potential's other figures below and the lengths of the hops come from structures that the potential relaxed and DFT didn't. The potential's figures are counted from its own lowest form, which it puts 0.23 eV below the one that is lowest in r²SCAN. The interstitial's hops calculated in r²SCAN are one from form B to form C, in which 2 atoms move together, by 1.04 and 0.86 Å, with its saddle at 0.27 eV (0.42); one from form B to form A, in which 3 atoms move together, by 0.99, 0.96 and 0.89 Å, at 0.82 eV (0.38). DFT's steps broke off before they had settled the saddle at 0.82 eV, so that energy is only the last step's, and is no result. The potential's own energies, on structures that it relaxed and DFT didn't, give 0.42 eV in this supercell. DFT has no energy for the saddle that limits the path, so none of its figures counts as a value. For such a defect a potential can be much farther from DFT than for a simple ion in a salt. In the supercell the potential has 0.38 eV for the saddle that limits its own easiest path, and on the same structures, with no atom moved, a second potential, MACE-MPA-0, has 0.30 eV.", "The remaining notes are on the crystal's structure and ground state.", "The magnetic order is undecided, since the lowest states are too close to rank with confidence."]}, "run_times": {"this_calculation": ["The learned potential PET-OMat, relaxations and nudged elastic bands for an interstitial's hops, then single points of the smaller cell in MACE-MPA-0 (65 atoms, at least 7 paths, minima and saddles relaxed again with 257 atoms): 3.6 min on 16 vCPUs (AMD EPYC).", "The learned potential PET-OMat, finite-difference Hessian to precondition DFT's steps, 5 runs (65 atoms): 48 to 53 s each on 4 vCPUs (AMD EPYC), summing to 4.3 min.", "r²SCAN single point, 25 runs (65 atoms, 5×5×5 k-mesh, spin-polarised): 3.3 to 24 min each on 16 vCPUs, summing to 4.6 h.", "Together these used 74 vCPU-hours."]}}